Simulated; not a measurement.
{"formula": "KCuAl2Cl8", "space_group": "R-3", "property": "refractive index and optical absorption", "method": {"name": "r²SCAN+rVV10 by independent particles, moved to HSE06's gap, without excitons, local fields, phonons or spin–orbit coupling", "program": "dft", "known_error": "In our tests on 54 crystals with direct gaps over 1.2 eV, it missed the refractive index measured below the gap by 3% on average, while Abbe numbers were about a quarter too high, and absorption near the edge was often only half the measured."}, "notes": ["The onsets rest on HSE06's gap, which is too narrow in such halides, and leave out excitons, which lower a real edge and so take back part of that error. In our tests on five, that gap lay from 1.5 eV under the measured edge of absorption to 0.3 above it.", "The remaining notes are on the crystal's structure and ground state.", "r²SCAN binds monovalent Cu in halides too weakly against divalent Cu and the metal, by 0.3 to 0.5 eV for each Cu atom in our tests against measurement. So it makes the real CuCl, CuBr and CuI unstable, and halides with less Cu too stable.", "r²SCAN+rVV10 puts Cu's and Ag's filled d levels too high, so such a compound's gap is typically 1 to 2 eV too narrow, and can close."], "structure": {"cell": {"a": 6.147, "c": 26.353}, "sites": [["K", "3a", 0, 0, 0], ["Cu", "3b", 0, 0, 0.5], ["Al", "6c", 0, 0, 0.2472], ["Cl", "6c", 0, 0, 0.3285], ["Cl", "18f", -0.0003, 0.3321, 0.8897]], "relaxed_in": "r²SCAN+rVV10", "starting_structure": "a calculated one from the Alexandria database"}, "values": {"refractive_index_at_long_wavelengths": 1.7, "electronic_permittivity": 2.9, "refractive_index_at_589_nm": 1.72, "refractive_index_at_589_nm_by_polarisation": {"across c": 1.73, "along c": 1.72}, "birefringence_at_long_wavelengths": 0.007, "birefringence_at_589_nm": 0.008, "abbe_number": 49, "onset_of_direct_absorption_at_1_per_μm_eV": 5.74, "onset_above_band_gap_eV": 1.29, "onset_of_direct_absorption_at_10_per_μm_eV": 6.09, "direct_absorption_at_589_nm_per_μm": 0, "efficiency_of_an_ideal_solar_cell_0.5_μm_thick_by_direct_absorption_percent": 0.0}, "ground_state": {"method": "r²SCAN+rVV10", "program": "dft", "energy_above_hull_meV_per_atom": 37, "magnetic_order": "none"}, "notes_on_the_results": {"notes": ["Every transition is moved up by 1.54 eV, which makes the least direct gap 4.52 eV, as in HSE06. The band gap in HSE06 is 4.46 eV, and without phonons nothing is absorbed between the two.", "The transition across r²SCAN+rVV10's least direct gap, at Γ, is forbidden or nearly so: its Kane energy 2|p|²/m is under 0.01 eV. The first transition at that point whose mean Kane energy is 1 eV or more lies 2.49 eV higher.", "Direct absorption that is under 1 per μm, but can still matter in a thick piece, begins at the least direct gap of 4.52 eV.", "Some polarisation reaches 1 per μm at 5.73 eV, and at 6.03 eV all of them do, a spread of 0.30 eV. By axis, it is first reached at 5.73 eV across c and 6.03 eV along c.", "Up to 12 eV, the mean ε₂, smoothed by 0.1 eV, has peaks of 0.98 at 6.2 eV, 1.2 at 6.8 eV and 4.5 at 10.5 eV."]}, "run_times": {"this_property": ["HSE06 single point with band energies (12 atoms, 32 k-points, bands at 1 k-point): 15 s on 16 vCPUs (Intel Xeon).", "r²SCAN+rVV10 single point with independent-particle optics (12 atoms, 81 k-points, 99 bands, k·p interpolation between the k-points): 54 s on 4 vCPUs (Intel Xeon).", "r²SCAN+rVV10 single point with independent-particle optics (12 atoms, 81 k-points, 1 k-point for the optics, 24 empty bands): 44 s on 4 vCPUs (Intel Xeon).", "Together these used 11 vCPU-minutes."]}}